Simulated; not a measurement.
{"formula": "Ni5GaP", "space_group": "P4/mmm", "property": "plasma frequency and Fermi velocity", "method": {"name": "r²SCAN", "program": "The DFT code and BoltzTraP2 26.3.1", "known_error": "In our tests on 28 metals, its plasma frequencies missed the measured ones by 13% in the median and were mostly too high, most of all in the magnets Fe and FeSn, at 1.7 and 2.6 times the measured."}, "notes": ["BoltzTraP2 interpolated the bands from 250 irreducible k-points. The sums over the Fermi surface are at 300 K, without spin–orbit coupling. The plasma frequency is Drude's, unscreened. All electrons are taken to have one mean free path λ, which isn't calculated. Correlations that make electrons heavier are left out."], "structure": {"cell": {"a": 3.576, "c": 6.159}, "sites": [["Ni", "1a", 0, 0, 0], ["Ni", "4i", 0, 0.5, 0.2882], ["Ga", "1c", 0.5, 0.5, 0], ["P", "1b", 0, 0, 0.5]], "relaxed_in": "r²SCAN", "starting_structure": "a calculated one, made by putting other elements into a structure from the Materials Project or the Crystallography Open Database and relaxing it with the learned potential PET-OMat"}, "values": {"plasma_frequency_eV": 2.86, "rms_fermi_velocity_1e5_m_per_s": 5.03, "resistivity_times_mean_free_path_1e-16_ohm_m2": 32.0, "lowest_plasma_frequency_eV": 2.66, "highest_plasma_frequency_eV": 3.2, "resistivity_times_mean_free_path_along_best_axis_1e-16_ohm_m2": 25.0, "resistivity_times_mean_free_path_along_worst_axis_1e-16_ohm_m2": 37.3}, "ground_state": {"method": "r²SCAN", "program": "dft", "energy_above_hull_meV_per_atom": 0, "magnetic_order": "none"}, "notes_on_the_results": {"notes": ["The plasma frequency is 2.66 eV in the ab plane and 3.20 along c, with a root mean square of 2.86. On their own k-mesh, these sums have 0.14 states per eV and atom at the Fermi level.", "The resistivity times λ is 37.3 × 10⁻¹⁶ Ω m² in the ab plane and 25.0 along c, with a harmonic mean of 32.0."]}, "run_times": {"this_property": ["r²SCAN single point with band energies, 3 runs (7 atoms, 576 k-points): from 11 s (bands at 105 k-points) to 23 s (bands at 250 k-points) on 4 vCPUs (AMD EPYC), summing to 54 s.", "BoltzTraP2, band interpolation and Boltzmann transport, 2 runs (7 atoms, 8 bands): 6 s (105 irreducible k-points) and 6 s (250 irreducible k-points) on 4 vCPUs (Intel Xeon).", "Together these used 4.4 vCPU-minutes."]}}